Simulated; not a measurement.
{"formula": "SrIn2", "space_group": "Imma", "property": "plasma frequency and Fermi velocity", "method": {"name": "r²SCAN", "program": "The DFT code and BoltzTraP2 26.3.1", "known_error": "In our tests on 28 metals, its plasma frequencies missed the measured ones by 13% in the median and were mostly too high, most of all in the magnets Fe and FeSn, at 1.7 and 2.6 times the measured."}, "notes": ["BoltzTraP2 interpolated the bands from 1352 irreducible k-points. The sums over the Fermi surface are at 300 K, without spin–orbit coupling. The plasma frequency is Drude's, unscreened. All electrons are taken to have one mean free path λ, which isn't calculated. Correlations that make electrons heavier are left out."], "caution": "The crystal's structure or ground state is in some doubt; see the notes after the results.", "structure": {"cell": {"a": 5.126, "b": 8.175, "c": 8.56}, "sites": [["Sr", "4e", 0, 0.25, 0.0418], ["In", "8h", 0, 0.0609, 0.6617]], "relaxed_in": "r²SCAN", "starting_structure": "a calculated one from the Alexandria database"}, "values": {"plasma_frequency_eV": 2.95, "rms_fermi_velocity_1e5_m_per_s": 6.0, "resistivity_times_mean_free_path_1e-16_ohm_m2": 36.4, "lowest_plasma_frequency_eV": 2.34, "highest_plasma_frequency_eV": 3.53, "resistivity_times_mean_free_path_along_best_axis_1e-16_ohm_m2": 27.2, "resistivity_times_mean_free_path_along_worst_axis_1e-16_ohm_m2": 52.8}, "ground_state": {"method": "r²SCAN", "program": "dft", "energy_above_hull_meV_per_atom": 25, "magnetic_order": "none"}, "notes_on_the_results": {"notes": ["The plasma frequency is 3.53 eV along a, 2.85 along c and 2.34 along b, with a root mean square of 2.95. On their own k-mesh, these sums have 0.28 states per eV and atom at the Fermi level.", "The resistivity times λ is 27.2 × 10⁻¹⁶ Ω m² along a, 37.3 along c and 52.8 along b, with a harmonic mean of 36.4.", "The remaining notes are on the crystal's structure and ground state.", "The crystal lies 25 meV per atom above another structure of this formula, one from the Materials Project in space group P6_3/mmc."]}, "run_times": {"this_property": ["r²SCAN single point with band energies (6 atoms, 256 k-points, bands at 89 k-points): 15 s on 4 vCPUs (Intel Xeon).", "r²SCAN single point with band energies, 6 runs (6 atoms, 256 k-points): from 8 s (bands at 200 k-points) to 17 s (bands at 1,352 k-points) on 16 vCPUs (AMD EPYC), summing to 63 s.", "BoltzTraP2, band interpolation and Boltzmann transport, 4 runs (6 atoms): from 5 s (5 bands, 89 irreducible k-points) to 10 s (5 bands, 1,352 irreducible k-points) on 4 vCPUs (AMD EPYC), summing to 25 s.", "Together these used 19 vCPU-minutes."]}}